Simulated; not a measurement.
{"formula": "C16H39NaO6Si3", "space_group": "R3", "property": "band gap under pressure", "method": {"name": "r²SCAN+rVV10, from cells of slightly less and more volume with the shape and atoms relaxed, at 0 K", "program": "dft", "known_error": "In our tests of r²SCAN on nine mostly stiff crystals without moments, the gap's dE/d ln V was on average 1.0 eV from the measured one and its dE/dP 7 meV per GPa, though a soft crystal's error per GPa can be many times that."}, "notes": ["Its molecules, chains or layers are only weakly bound to one another, so the modulus, and any slope per GPa, is rough.", "The remaining notes are on the crystal's structure and ground state.", "In a crystal of molecules, the gap in r²SCAN+rVV10 was typically 35 to 45% narrower than by G₀W₀ in our tests."], "structure": {"cell": {"a": 14.822, "c": 8.862}, "sites": [["Na", "3a", 0, 0, -0.003], ["H", "9b", 0.0001, 0.7584, 0.9989], ["H", "9b", -0.0424, 0.7323, 0.6072], ["H", "9b", 0.0412, 0.2308, 0.327], ["H", "9b", 0.0182, 0.4942, 0.7858], ["H", "9b", 0.0343, 0.2389, -0.0016], ["H", "9b", 0.0255, 0.5655, 0.5331], ["H", "9b", 0.0436, 0.4328, 0.3895], ["H", "9b", 0.0856, 0.7916, 0.5351], ["H", "9b", 0.1031, 0.009, 0.3481], ["H", "9b", 0.1145, 0.4299, 0.2331], ["H", "9b", 0.1602, 0.4295, 0.4174], ["H", "9b", 0.1533, 0.6748, 0.1112], ["H", "9b", 0.1929, 0.4551, 0.8889], ["Si", "9b", 0.0582, 0.9222, 0.677], ["C", "3a", 0, 0, 0.635], ["C", "9b", 0.0056, 0.2107, 0.68], ["C", "9b", 0.0194, 0.8034, 0.5552], ["C", "9b", 0.0632, 0.8246, 0.9393], ["C", "9b", 0.0907, 0.5265, 0.7206], ["C", "9b", 0.1516, -0.004, 0.2684], ["O", "9b", 0.0208, 0.8758, 0.8558], ["O", "9b", 0.0697, 0.1556, 0.152]], "relaxed_in": "r²SCAN+rVV10", "starting_structure": "a measured one from the Crystallography Open Database"}, "values": {"gap_slope_with_pressure_meV_per_GPa": 338, "gap_slope_with_log_volume_eV": -2.78, "least_direct_gap_slope_with_log_volume_eV": -2.86, "hydrostatic_bulk_modulus_GPa": 8.2}, "ground_state": {"method": "r²SCAN+rVV10", "program": "dft", "energy_above_hull_meV_per_atom": 253, "band_gap_eV": 3.94, "magnetic_order": "none"}, "notes_on_the_results": {"notes": ["With 2% less and more volume (steps of 0.02 in ln V), and the shape and atoms relaxed, the pressure changes by +0.18 and −0.15 GPa, which is a bulk modulus of 8.2 GPa. Each 1% of volume changes a by 0.37% and c by 0.26%.", "The r²SCAN+rVV10 gap changes by +55 meV when squeezed and by −57 meV when stretched, so dE/d ln V is −2.78 eV and dE/dP is 337.5 meV per GPa.", "The least direct gap changes by +57 meV when squeezed and by −58 meV when stretched, so its dE/d ln V is −2.86 eV and its dE/dP is 347.3 meV per GPa.", "The remaining notes are on the crystal's structure and ground state.", "Its volume ends 9% smaller than in the measured structure from which it began. The calculation leaves out thermal and zero-point expansion."]}, "run_times": {"this_property": ["r²SCAN+rVV10 relaxation in a fixed cell, 7 runs (65 atoms, 80 k-points): from 21 s (1 step) to 1.7 min (8 steps) on 16 vCPUs, summing to 5.5 min.", "r²SCAN+rVV10 single point with band energies, 3 runs (65 atoms, 3×3×3 k-mesh, bands at 11 k-points): 14 to 22 s each on 16 vCPUs (Intel Xeon), summing to 55 s.", "Together these used 1.7 vCPU-hours."]}}